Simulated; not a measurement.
{"formula": "C4H14N2O16Se6Zn2", "space_group": "P-1", "property": "spin–orbit splittings at the band edges", "method": {"name": "r²SCAN with spin–orbit coupling", "program": "dft", "known_error": "In our tests on 11 semiconductors with no atom heavier than tellurium, r²SCAN's split-off energies were typically 5% under the measured ones (in Carrier and Wei, arXiv:cond-mat/0403409), while its gaps are usually too narrow, and its spin splittings have had only one test against measurement (Sakano et al., arXiv:1205.3005)."}, "notes": ["The bands, and so the gap, were made self-consistent with spin–orbit coupling, with no atom moved.", "The crystal has an inversion, which with time reversal keeps every level twofold, so no band's spins are split.", "Coordinates of k are in the reciprocal axes of the conventional cell.", "The remaining notes are on the crystal's structure and ground state.", "The gap in r²SCAN+rVV10 is typically 20 to 30% too narrow, by our tests."], "structure": {"cell": {"a": 7.435, "b": 8.508, "c": 9.296, "alpha": 115.55, "beta": 93.74, "gamma": 114.66}, "sites": [["N", "2i", 0.1323, 0.1492, 0.1677], ["H", "2i", 0.0341, 0.8533, 0.1064], ["H", "2i", 0.0754, 0.739, 0.8191], ["H", "2i", 0.1751, 0.1972, 0.2938], ["H", "2i", 0.1841, 0.9871, 0.8557], ["H", "2i", 0.2428, 0.262, 0.1521], ["H", "2i", 0.0488, 0.5828, 0.1563], ["H", "2i", 0.2983, 0.994, 0.1177], ["Zn", "2i", 0.2907, 0.3889, 0.6927], ["C", "2i", 0.0785, 0.8817, 0.8884], ["C", "2i", 0.1396, 0.9595, 0.0741], ["Se", "2i", 0.1853, 0.921, 0.5041], ["Se", "2i", 0.3535, 0.6103, 0.0859], ["Se", "2i", 0.3632, 0.6564, 0.5373], ["O", "2i", 0.0209, 0.2797, 0.5153], ["O", "2i", 0.1702, 0.4484, 0.898], ["O", "2i", 0.1888, 0.6147, 0.2154], ["O", "2i", 0.1957, 0.1114, 0.6752], ["O", "2i", 0.3877, 0.6695, 0.7226], ["O", "2i", 0.3902, 0.9043, 0.6092], ["O", "2i", 0.3975, 0.2873, 0.4824], ["O", "2i", 0.4218, 0.4642, 0.1271]], "relaxed_in": "r²SCAN+rVV10", "starting_structure": "a measured one from the Crystallography Open Database"}, "values": {"r²SCAN_gap_without_the_coupling_eV": 4.13, "r²SCAN_gap_with_the_coupling_eV": 4.13, "valence_top_at": "zone-boundary point k = (0.5, −0.5, 0)", "conduction_bottom_at": "near k = (−0.42, 0.5, 0.08)", "valence_spin_splitting_meV": 0, "valence_spin_splitting_coefficient_α_eV_Å": 0, "conduction_spin_splitting_meV": 0, "conduction_spin_splitting_coefficient_α_eV_Å": 0}, "ground_state": {"method": "r²SCAN+rVV10", "program": "dft", "energy_above_hull_meV_per_atom": 312, "magnetic_order": "none"}, "notes_on_the_results": {"notes": ["Without the coupling, neither edge is a threefold level that lies clear of the other bands, so no split-off energy is given."]}, "run_times": {"this_property": ["r²SCAN single point, 2 runs (44 atoms): 10 s (3×3×3 k-mesh) and 20 s (100 k-points) on 16 vCPUs (AMD EPYC).", "r²SCAN single point with band energies, 3 runs (44 atoms, 3×3×3 k-mesh): from 21 s (bands at 45 k-points) to 31 s (bands at 126 k-points) on 16 vCPUs (AMD EPYC), summing to 75 s.", "r²SCAN+SOC single point with band energies (44 atoms, 3×3×3 k-mesh, with a search for the band edges over many further k-points): 33 s on 16 vCPUs (AMD EPYC).", "Together these used 37 vCPU-minutes."]}}